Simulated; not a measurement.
{"formula": "K3Ca2BiO6", "space_group": "C2/m", "property": "orbital make-up of the electronic states", "method": {"name": "r²SCAN, with Löwdin's projections of the states", "program": "our DFT code", "known_error": "In our tests on 61 crystals, our DFT code and VASP agreed within 0.05 eV on a centre and 1 point on a share nine times in ten, but another choice of orbitals often changes a share by 10 to 60% of itself, and typically moves a centre by 0.1 eV, or by 0.3 for an early metal's d and 0.7 for a metal's p."}, "notes": ["Our DFT code projects the states on free atoms' orbitals, made orthogonal by Löwdin's method, and our own script averages over energy, so counts and shares are approximate.", "A shell's centre is the mean energy of the middle 80% of its filled states, over all its element's atoms, and its marks are the means around their 10% and 90% points. Its count includes its share of the bonds, so a formally empty shell has one too.", "What a shell has below the lowest energy that is counted, as in the 2s bands of N, O and F, is left out, so its count can be short.", "Energies are from the valence-band top, and states are counted down to −12 eV, or −17 for K 3p and Bi 6s. A shell may have gaps between its marks, so its centre is a mean and needn't be a level. Weight in a distant band can pull a mark far out, and the centre too.", "The shares of the highest filled and the lowest empty state are means over any states that are degenerate with them. Those within 0.3 eV can differ, since a flatter band nearby can outweigh that state.", "The rest of the states lies in shells that aren't named, such as most elements' outer s, or in no orbital, as between the atoms. Most metals' empty p shells aren't projected on, so their neighbours' counts and shares take in part of that weight.", "The empty d shell of Ca is projected on for the shares, and not for the counts.", "The d shell of Ca is wide enough to take in part of the neighbours' states, so its weight in the filled states can be too high.", "These states are calculated without spin–orbit coupling, which would split Bi 6p.", "The remaining notes are on the crystal's structure and ground state.", "The gap in r²SCAN is typically 20 to 30% too narrow, by our tests."], "values": {"filled_shells": {"K 3p": {"electrons_per_atom": 6.0, "centre_eV": -12.03, "lower_mark_eV": -12.4, "upper_mark_eV": -11.8}, "Bi 6s": {"electrons_per_atom": 1.0, "centre_eV": -7.85, "lower_mark_eV": -7.9, "upper_mark_eV": -7.8}, "Bi 6p": {"electrons_per_atom": 1.2, "centre_eV": -2.94, "lower_mark_eV": -3.1, "upper_mark_eV": -2.8}, "O 2p": {"electrons_per_atom": 5.2, "centre_eV": -0.95, "lower_mark_eV": -2.9, "upper_mark_eV": -0.2}}, "shares_within_0.3_eV_of_the_valence_band_top_percent": {"O 2p": 95, "Ca 3d": 1, "the rest": 3}, "shares_within_0.3_eV_of_the_conduction_band_bottom_percent": {"O 2p": 46, "Bi 6s": 19, "Ca 3d": 4, "the rest": 31}, "shares_of_the_highest_filled_state_percent": {"O 2p": 97, "the rest": 3}, "shares_of_the_lowest_empty_state_percent": {"O 2p": 40, "Bi 6s": 16, "Ca 3d": 4, "the rest": 39}}, "structure": {"cell": {"a": 5.954, "b": 10.303, "c": 6.474, "beta": 107.94}, "sites": [["K", "2a", 0, 0, 0], ["K", "4g", 0, 0.3289, 0], ["Ca", "4h", 0, 0.1665, 0.5], ["Bi", "2d", 0, 0.5, 0.5], ["O", "4i", 0.2611, 0, 0.6914], ["O", "8j", 0.2158, 0.348, 0.6907]], "relaxed_in": "r²SCAN", "starting_structure": "a calculated one from the Alexandria database"}, "ground_state": {"method": "r²SCAN", "program": "our DFT code", "energy_above_hull_meV_per_atom": 0, "magnetic_order": "none"}, "notes_on_the_results": {"notes": ["The highest energy at which K 3p holds most of the states is −11.72 eV, and the next band begins 3.80 eV above that."]}, "run_times": {"this_property": ["Our DFT code, r²SCAN single point with density of states, 2 runs (12 atoms, 100 k-points, 1,089-point k-mesh for the density of states): 27 to 33 s each on 16 vCPUs (Intel Xeon).", "Of these, the runs added for the analysis of the shells (methods run: r²SCAN) used 8.8 vCPU-minutes.", "Of these, the runs added for the analysis of the band edges (methods run: r²SCAN) used 7.2 vCPU-minutes.", "A calculation may also rest on runs that weren't added for it."]}}